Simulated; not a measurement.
{"material": "amorphous SiO₂/largely crystalline HfO₂ with an oxide layer of 50% Ga and 50% Sr", "family": "dipole layers between amorphous silica and largely crystalline hafnia", "design": {"dopant": "Sr", "codopant": "Ga", "share": 50}, "added_cations_1e14_per_cm2": {"Ga": 3.63, "Sr": 3.63}, "method": "Learned potentials made this structure. NEP89 quenched the two films, and PET-MAD relaxed them, and then, with every mass set to 25 u, melted the middle of the stack at 5000 K, held it at 3200 K for 4.5 ps, cooled it to 1400 K in 9 ps and then to 100 K, and relaxed it. r²SCAN at 500 eV (PAW, Γ point, dipole correction) then relaxed it for up to 12 steps, towards 0.12 eV/Å. Atoms tagged 0 stayed where the potentials put them, and those tagged 2 moved as one body. The undoped stacks' and crystalline oxides' values were calculated beforehand in the DFT code, with the same PAW files. A threshold shift is the vacuum step of a blank, which is the same stack with a layer of HfO₂, less this stack's.", "check_against_measurements": "This method missed its check: for six elements, differences between mean shifts were 0.32 V off, where 0.25 was allowed and predicting no change gives 0.44. That supports a large change's direction, and not its size. The other quantities are unchecked. No measured shift was compared for Ga. Measured with Sr alone, in other stacks: the most negative of five caps of unknown dose (Kirsch et al., Applied Physics Letters, 2008), whose shifts were 0.25 to 0.6 V in size (Sivasubramani et al., VLSI Symposium 2007).", "limits": "There is no silicon channel, gate metal or fixed charge, and the layer was put at the interface by hand. The potentials have no explicit long-range electrostatics. PET-MAD's energies favour large dipoles more than r²SCAN's do, so it probably exaggerates differences between layers. The slab's free faces can set its gap. The melt's height is fixed by an assumed volume for each oxide, which the added thickness mostly repeats.", "note": "This is one small glass. Its step scatters from glass to glass by 0.6 to 1.2 V, depending on the layer, so only the mean of many is a prediction. A state's shares are as the DFT code divides it among the atoms, and another division would give other shares.", "zero_of_the_shifts": "The blank only adds HfO₂ to HfO₂, which should shift nothing, yet its vacuum step lies 0.26 ± 0.05 V from that of the stack with no layer, for an unknown cause. So the zero of these shifts is unsure by about that much, and those from the blank were mostly more negative than the measured ones.", "threshold_shift_of_all_cells_V": {"mean": -0.615, "standard_error": 0.08, "cells": 128, "mean_from_the_stack_with_no_layer": -0.35}, "r2SCAN": {"vacuum_step_hafnia_less_silica_eV": -2.284, "slab_gap_eV": 3.909, "highest_filled_state_shares": {"O": 0.95, "Si": 0.01, "Hf": 0.03, "Ga": 0.0, "Sr": 0.01}, "lowest_empty_state_shares": {"O": 0.4, "Si": 0.0, "Hf": 0.59, "Ga": 0.0, "Sr": 0.0}, "threshold_shift_V": 0.988, "largest_force_left_eV_per_angstrom": 0.111, "dopants": {"Ga": {"effective_coordination_number": 3.83, "oxygen_bond_angstrom": 1.842, "share_of_its_oxygens_on_Si": 0.69, "share_of_its_oxygens_on_Hf": 0.23}, "Sr": {"effective_coordination_number": 5.35, "oxygen_bond_angstrom": 2.513, "share_of_its_oxygens_on_Si": 0.29, "share_of_its_oxygens_on_Hf": 0.76}}, "Si_O_Si_bridges": 42, "oxygens_on_one_Si": 12, "O_O_bonds": 0}, "structure_from_the_learned_potentials": {"cell_angstrom": [10.5, 10.5, 29.0], "elements": "O O Si O O O O Si O O O Si O O O Si O Si Si O O O O O O O Si O Si Si O O O Si O O Si O Si O Si O O O O Si O O Si O Si O O O O Si O O Si O O Si Si O O Si Si O Si Si O O O O Hf O O O O O O O O O Hf Hf O Hf Hf O O Hf O Hf O O O Hf O Hf Hf O O O O O O Hf Hf O O O Hf Hf O O Hf O Hf O O Hf O O O Hf O O O O Hf Hf O Hf O O O Hf O O O O Hf Hf O O O Ga Sr O Ga O Ga Sr O Sr Ga O Sr O O O", "tags": "100010011000011001001011001001101010111110011001111100111000010011110011221211122212221211122112112121212221221112121211222212211112221121112121111111111111111111", "positions_angstrom": [[6.407, 8.54, 9.972], [10.329, 9.98, 5.532], [3.38, 1.358, 6.235], [6.757, 5.049, 8.428], [0.576, 9.43, 10.177], [6.169, 8.656, 5.731], [4.841, 9.188, 7.914], [8.447, 0.99, 12.75], [5.278, 7.227, 12.439], [3.032, 5.545, 5.306], [8.821, 7.913, 5.608], [7.364, 7.682, 6.275], [7.902, 3.769, 6.46], [8.769, 7.345, 10.169], [2.055, 3.263, 12.436], [0.332, 0.782, 6.35], [10.494, 8.426, 7.64], [3.903, 2.223, 9.278], [10.331, 9.633, 8.729], [9.469, 2.91, 8.456], [8.868, 4.694, 10.304], [4.723, 3.605, 9.056], [3.986, 8.58, 10.518], [4.779, 1.26, 10.207], [10.488, 4.592, 6.752], [1.016, 7.548, 5.341], [10.031, 3.757, 9.71], [3.54, 8.05, 5.969], [9.413, 3.357, 6.895], [4.505, 8.618, 12.084], [7.656, 6.083, 12.19], [0.295, 0.471, 7.953], [0.046, 2.735, 10.824], [10.304, 8.426, 6.01], [5.469, 9.884, 12.416], [1.853, 0.997, 5.914], [0.389, 10.065, 11.698], [9.349, 6.915, 14.242], [1.542, 2.301, 11.258], [5.631, 5.063, 10.945], [10.226, 2.952, 14.451], [9.912, 2.078, 6.028], [6.963, 6.157, 5.971], [4.765, 6.573, 8.966], [0.779, 4.7, 9.216], [3.625, 4.202, 6.073], [1.872, 6.428, 7.472], [3.332, 8.804, 13.152], [7.869, 8.38, 9.317], [7.118, 1.697, 12.177], [5.407, 5.068, 9.351], [1.498, 0.765, 11.815], [3.558, 1.579, 7.842], [3.666, 2.724, 5.383], [2.468, 2.469, 9.964], [4.96, 8.204, 9.261], [4.511, 1.922, 13.424], [4.324, 0.111, 5.768], [2.386, 6.914, 5.988], [5.187, 4.408, 6.44], [7.48, 7.823, 7.874], [0.026, 6.08, 13.531], [4.714, 9.126, 6.312], [2.556, 3.998, 7.296], [0.493, 9.123, 13.054], [8.877, 6.068, 11.145], [6.062, 5.822, 12.316], [10.421, 4.539, 14.149], [6.7, 4.818, 6.817], [1.29, 4.928, 7.708], [10.3, 6.098, 11.938], [8.736, 9.718, 9.089], [6.384, 5.73, 23.629], [1.134, 8.484, 21.869], [2.987, 3.316, 18.428], [1.126, 5.756, 21.677], [1.102, 9.989, 17.922], [9.586, 2.916, 15.96], [6.268, 2.679, 15.746], [4.638, 8.485, 21.857], [4.637, 0.51, 21.672], [6.384, 0.479, 23.625], [9.878, 4.491, 20.054], [2.882, 5.731, 23.623], [9.887, 9.603, 22.166], [8.132, 1.766, 23.262], [2.884, 4.796, 19.982], [8.133, 7.015, 23.259], [1.23, 0.742, 19.572], [4.705, 2.188, 18.316], [8.06, 10.391, 13.866], [4.634, 1.768, 23.256], [4.633, 3.234, 21.866], [4.545, 0.595, 19.515], [1.482, 4.78, 17.783], [9.884, 8.168, 23.694], [6.294, 4.364, 20.01], [8.263, 0.526, 19.513], [6.382, 8.171, 23.681], [4.828, 5.844, 19.51], [4.634, 7.02, 23.25], [8.382, 9.61, 18.179], [6.382, 2.92, 23.69], [6.554, 6.868, 19.537], [1.13, 3.231, 21.866], [9.881, 5.726, 23.629], [8.14, 8.48, 21.868], [10.107, 8.568, 18.307], [9.879, 4.35, 22.159], [9.881, 2.918, 23.686], [6.331, 10.157, 19.971], [2.814, 1.993, 19.982], [8.04, 5.477, 19.564], [2.88, 4.352, 22.159], [10.01, 1.519, 18.729], [2.887, 8.17, 23.68], [2.836, 8.791, 17.822], [9.887, 0.478, 23.638], [0.138, 1.361, 16.752], [4.1, 7.239, 18.212], [2.881, 2.92, 23.686], [2.887, 9.603, 22.155], [8.14, 0.504, 21.681], [4.635, 5.755, 21.673], [10.05, 9.854, 20.111], [1.132, 1.767, 23.258], [2.888, 0.479, 23.623], [7.665, 4.824, 17.703], [4.433, 10.027, 17.777], [7.34, 1.94, 18.564], [6.319, 3.293, 17.622], [6.384, 4.352, 22.16], [8.13, 3.227, 21.866], [1.131, 7.017, 23.258], [1.885, 1.875, 17.621], [9.964, 10.368, 15.779], [8.131, 5.755, 21.677], [0.956, 5.715, 19.486], [9.866, 7.837, 16.542], [2.886, 9.855, 19.911], [1.129, 0.508, 21.677], [1.457, 7.547, 18.825], [6.39, 9.603, 22.155], [8.923, 8.822, 14.967], [3.574, 3.708, 15.152], [9.335, 2.226, 13.363], [9.557, 6.736, 19.01], [1.886, 8.388, 14.093], [5.836, 0.001, 14.816], [1.125, 2.13, 14.808], [2.729, 2.625, 13.957], [1.484, 6.563, 14.07], [5.276, 3.397, 14.405], [6.337, 8.497, 17.85], [4.593, 4.633, 17.847], [3.108, 5.888, 15.998], [5.43, 1.128, 11.851], [7.127, 8.645, 15.632], [9.564, 5.445, 16.412], [9.398, 0.211, 11.687], [5.748, 4.939, 13.622], [2.527, 8.41, 15.884]]}, "structure_after_r2SCAN": {"cell_angstrom": [10.5, 10.5, 29.0], "elements": "O O Si O O O O Si O O O Si O O O Si O Si Si O O O O O O O Si O Si Si O O O Si O O Si O Si O Si O O O O Si O O Si O Si O O O O Si O O Si O O Si Si O O Si Si O Si Si O O O O Hf O O O O O O O O O Hf Hf O Hf Hf O O Hf O Hf O O O Hf O Hf Hf O O O O O O Hf Hf O O O Hf Hf O O Hf O Hf O O Hf O O O Hf O O O O Hf Hf O Hf O O O Hf O O O O Hf Hf O O O Ga Sr O Ga O Ga Sr O Sr Ga O Sr O O O", "tags": "100010011000011001001011001001101010111110011001111100111000010011110011221211122212221211122112112121212221221112121211222212211112221121112121111111111111111111", "positions_angstrom": [[6.411, 8.537, 9.969], [10.329, 9.98, 5.532], [3.38, 1.358, 6.235], [6.757, 5.049, 8.428], [0.585, 9.451, 10.176], [6.169, 8.656, 5.731], [4.841, 9.188, 7.914], [8.464, 1.08, 12.698], [5.272, 7.249, 12.452], [3.032, 5.545, 5.306], [8.821, 7.913, 5.608], [7.364, 7.682, 6.275], [7.902, 3.769, 6.46], [8.794, 7.373, 10.134], [2.092, 3.33, 12.385], [0.332, 0.782, 6.35], [10.494, 8.426, 7.64], [3.896, 2.231, 9.263], [10.331, 9.633, 8.729], [9.469, 2.91, 8.456], [8.846, 4.715, 10.278], [4.723, 3.605, 9.056], [3.994, 8.594, 10.513], [4.751, 1.255, 10.194], [10.488, 4.592, 6.752], [1.016, 7.548, 5.341], [10.017, 3.777, 9.7], [3.54, 8.05, 5.969], [9.413, 3.357, 6.895], [4.546, 8.661, 12.061], [7.669, 6.14, 12.156], [0.295, 0.471, 7.953], [0.043, 2.781, 10.833], [10.304, 8.426, 6.01], [5.553, 9.901, 12.362], [1.853, 0.997, 5.914], [0.402, 10.13, 11.669], [9.424, 6.984, 14.145], [1.549, 2.358, 11.228], [5.634, 5.085, 10.943], [10.257, 3.032, 14.387], [9.912, 2.078, 6.028], [6.963, 6.157, 5.971], [4.766, 6.577, 8.959], [0.768, 4.715, 9.212], [3.625, 4.202, 6.073], [1.872, 6.428, 7.472], [3.395, 8.932, 13.148], [7.869, 8.397, 9.302], [7.133, 1.768, 12.115], [5.406, 5.072, 9.345], [1.512, 0.826, 11.798], [3.558, 1.579, 7.842], [3.666, 2.724, 5.383], [2.456, 2.506, 9.926], [4.962, 8.206, 9.253], [4.534, 1.939, 13.368], [4.324, 0.111, 5.768], [2.386, 6.914, 5.988], [5.187, 4.408, 6.44], [7.48, 7.823, 7.874], [0.095, 6.138, 13.435], [4.714, 9.126, 6.312], [2.556, 3.998, 7.296], [0.508, 9.198, 13.032], [8.883, 6.095, 11.1], [6.08, 5.856, 12.297], [10.482, 4.61, 14.077], [6.7, 4.818, 6.817], [1.29, 4.928, 7.708], [10.326, 6.126, 11.855], [8.735, 9.737, 9.083], [6.425, 5.794, 23.525], [1.175, 8.548, 21.764], [3.037, 3.364, 18.326], [1.167, 5.82, 21.573], [1.15, 10.047, 17.808], [9.627, 3.016, 15.901], [6.304, 2.668, 15.671], [4.679, 8.55, 21.753], [4.678, 0.575, 21.568], [6.426, 0.544, 23.52], [9.918, 4.554, 19.958], [2.923, 5.795, 23.519], [9.928, 9.668, 22.062], [8.173, 1.831, 23.158], [2.93, 4.845, 19.885], [8.174, 7.08, 23.155], [1.275, 0.8, 19.465], [4.745, 2.234, 18.221], [8.075, 10.478, 13.81], [4.675, 1.832, 23.151], [4.674, 3.298, 21.762], [4.593, 0.642, 19.41], [1.55, 4.847, 17.677], [9.925, 8.232, 23.59], [6.341, 4.408, 19.909], [8.304, 0.564, 19.416], [6.423, 8.235, 23.577], [4.871, 5.885, 19.411], [4.675, 7.085, 23.146], [8.412, 9.642, 18.099], [6.423, 2.985, 23.586], [6.597, 6.905, 19.439], [1.171, 3.296, 21.762], [9.922, 5.791, 23.525], [8.181, 8.545, 21.764], [10.151, 8.619, 18.2], [9.92, 4.414, 22.055], [9.922, 2.983, 23.582], [6.365, 10.194, 19.877], [2.85, 2.056, 19.889], [8.084, 5.516, 19.448], [2.922, 4.416, 22.055], [10.035, 1.565, 18.643], [2.928, 8.234, 23.576], [2.872, 8.836, 17.742], [9.928, 0.542, 23.534], [0.162, 1.438, 16.664], [4.128, 7.28, 18.131], [2.922, 2.984, 23.582], [2.928, 9.667, 22.051], [8.18, 0.569, 21.577], [4.676, 5.82, 21.569], [10.1, 9.906, 20.006], [1.173, 1.831, 23.154], [2.929, 0.543, 23.519], [7.69, 4.87, 17.591], [4.472, 10.071, 17.675], [7.369, 1.981, 18.486], [6.362, 3.328, 17.526], [6.425, 4.416, 22.056], [8.171, 3.291, 21.762], [1.172, 7.082, 23.154], [1.919, 1.931, 17.545], [9.974, 10.457, 15.7], [8.172, 5.819, 21.573], [0.997, 5.766, 19.369], [9.976, 7.939, 16.415], [2.931, 9.916, 19.811], [1.17, 0.573, 21.573], [1.489, 7.617, 18.772], [6.432, 9.667, 22.051], [8.982, 8.902, 14.856], [3.616, 3.718, 15.108], [9.334, 2.32, 13.322], [9.594, 6.756, 18.823], [1.925, 8.45, 14.024], [5.856, 0.019, 14.762], [1.148, 2.187, 14.733], [2.764, 2.664, 13.89], [1.56, 6.622, 13.947], [5.314, 3.406, 14.337], [6.375, 8.526, 17.755], [4.659, 4.685, 17.746], [3.188, 5.936, 15.886], [5.462, 1.148, 11.804], [7.2, 8.663, 15.546], [9.567, 5.554, 16.291], [9.421, 0.288, 11.651], [5.805, 4.97, 13.615], [2.567, 8.435, 15.816]]}, "run_times": ["melt and quench of 2 cells with the learned potential PET-MAD, 64 runs (162 atoms): 2,303 to 5,479 s each on 4 vCPUs (AMD EPYC, Intel Xeon).", "r²SCAN relaxation, 128 runs (162 atoms): 106 to 926 s each on 16 vCPUs (AMD EPYC, Intel Xeon).", "HSE06 single point, 4 runs (162 atoms): 407 to 569 s each on 16 vCPUs (AMD EPYC)."]}